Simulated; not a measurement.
{"formula": "Rb2PaWO6", "space_group": "Fm-3m", "property": "band gap", "method": {"name": "HSE06, without phonons or spin–orbit coupling", "program": "The DFT code, with its own PAW data", "known_error": "In our one test on a magnet of a 4d or 5d metal HSE06's gap was about 2 eV wider than the measured one, and in 44 magnetic insulators of 3d metals it missed by 0.7 eV on average."}, "notes": ["Spin–orbit coupling, which is left out, may narrow this gap, as it does those of UO₃'s forms by 0.4 to 1.0 eV (Wei et al., 2025).", "Without it, HSE06's gaps for four of those are 0.3 to 1.3 eV wider than the measured ones.", "HSE06 with spin–orbit coupling isn't set up here for magnets.", "An atomic sphere holds only a third to three quarters of a 4d or 5d ion's spin.", "The remaining notes are on the crystal's structure and ground state.", "Few compounds of Pa have been made, so a missing competing phase is likelier than usual.", "Without a U, r²SCAN can turn an insulating oxide or halide with moments into a metal.", "The magnetic orders were compared without spin–orbit coupling, which is strong on W, and can change which is lowest.", "r²SCAN can give a metal moments that are too large, or that the real one lacks, and can choose the wrong order."], "caution": "Some of these results are doubtful; see the notes after them.", "values": {"band_gap_eV": 0.38, "gap_type": null, "least_direct_gap_eV": null, "band_gap_with_spin_orbit_eV": null, "sizes_of_the_largest_moments_within_atomic_spheres_μB": {"W": 0.49, "Pa": 0.11}}, "structure": {"cell": {"a": 8.367}, "sites": [["Rb", "8c", 0.25, 0.25, 0.25], ["Pa", "4a", 0, 0, 0], ["W", "4b", 0.5, 0.5, 0.5], ["O", "24e", 0.2643, 0, 0]], "relaxed_in": "r²SCAN", "starting_structure": "a calculated one from the Alexandria database"}, "ground_state": {"method": "r²SCAN", "program": "dft", "energy_above_hull_meV_per_atom": 88, "band_gap_eV": 0.0, "band_gap_with_spin_orbit_eV": 0.0, "magnetic_order": "ferromagnetic"}, "notes_on_the_results": {"notes": ["By itself the majority spin has a gap of 0.38 eV, and the minority spin one of 4.25.", "The band edges were sought over the whole zone, but the least direct gap wasn't.", "HSE06's state is the lowest that the DFT code found in a search among other orbitals, spin states and valences, in the ground state's cell and magnetic order.", "It lies 12 meV per atom below the state that HSE06 reaches without a search, which has no gap.", "Its electrons have less symmetry than the structure, which wasn't relaxed in that state.", "A distortion would probably widen the gap.", "The search can miss a lower state, and doesn't try orders of the charges or orbitals that need a larger cell.", "The gap is from a k-mesh of 125 points, and changes by under 1% on one of 343.", "HSE06 can hold up moments and open a false gap in a compound of a 4d or 5d metal that is really a metal, as many ruthenates and molybdates are.", "The remaining notes are on the crystal's structure and ground state.", "The crystal's relaxation began in space group I4/mmm with 10 atoms in the primitive cell, and ended within 0.03 Å of the higher symmetry of space group Fm-3m.", "The W ions lie on a symmetry axis and, by a rough count from the net moment, may have their d level partly filled. Uniform strains that split it led to no clearly lower state, but no run started from a Jahn–Teller distortion that alternates from ion to ion. So r²SCAN could have missed a gap that needs such a distortion, or an order of the orbitals or charges."]}, "run_times": {"this_property": ["HSE06 single point (10 atoms, 5×5×5 k-mesh, spin-polarised): 75 s on 16 vCPUs (Intel Xeon).", "HSE06 search for a lower state of the electrons (10 atoms, 5×5×5 k-mesh, spin-polarised): 35 min on 16 vCPUs (Intel Xeon).", "HSE06 single point with a search for the band edges (10 atoms, 5×5×5 k-mesh, spin-polarised): 51 s on 16 vCPUs (Intel Xeon).", "HSE06 single point with a search for the band edges, on a denser k-mesh (10 atoms, 7×7×7 k-mesh, spin-polarised): 2.2 min on 16 vCPUs (Intel Xeon).", "Together these used 10 vCPU-hours."]}}